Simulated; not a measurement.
{"formula": "NiIr2Cu", "space_group": "P4mm", "property": "Mössbauer parameters", "of": {"nucleus": "193Ir"}, "method": {"name": "r²SCAN", "program": "dft", "known_error": "These runs use the DFT code's usual PAW data, as the ground state did."}, "notes": ["The hyperfine field rests on the calculated magnetic order, leaves out its orbital and dipolar parts, which can be as large, and isn't given as a value. It has hardly been tested at this nucleus, and may be several times off.", "Spin–orbit coupling is left out, which can move the gradients at and beside Ir. In our tests it moved some heavy elements' by next to nothing, and Bi's in Bi₂Se₃ by over half.", "The gradients are those of the magnetic state, whose order, uneven filling of the orbitals or slight distortion can give a site a gradient or an asymmetry that the structure's symmetry forbids."], "caution": "The crystal's structure or ground state is in some doubt; see the notes after the results.", "values": {"sites": {"Ir1": {"isomer_shift_mm_per_s": 0.12, "quadrupole_splitting_mm_per_s": 0.61, "Vzz_1e21_V_per_m2": 3.95, "asymmetry": 0, "Vzz_axis": "along c", "contact_hyperfine_field_T": null}, "Ir2": {"isomer_shift_mm_per_s": 0.41, "quadrupole_splitting_mm_per_s": -0.25, "Vzz_1e21_V_per_m2": -1.59, "asymmetry": 0, "Vzz_axis": "along c", "contact_hyperfine_field_T": null}}, "mean_isomer_shift_mm_per_s": 0.26}, "structure": {"cell": {"a": 2.7, "c": 6.968}, "sites": [["Ni", "1a", 0, 0, 0], ["Ir", "1a", 0, 0, 0.488], ["Ir", "1b", 0.5, 0.5, 0.7534], ["Cu", "1b", 0.5, 0.5, 0.2271]], "relaxed_in": "r²SCAN", "starting_structure": "a calculated one from the Alexandria database"}, "ground_state": {"method": "r²SCAN", "program": "dft", "energy_above_hull_meV_per_atom": 74, "magnetic_order": "ferromagnetic", "kind_of_order_is_decided_in_this_method": false}, "notes_on_the_results": {"notes": ["The parameters are for atoms at rest. Velocities are for the γ ray of 73 keV. The splitting has the sign of eQVzz, for the ground level's tabulated quadrupole moment Q of +751 mb (Stone, IAEA, INDC(NDS)-0833, 2021). A site's number counts its element's sites in the structure's order.", "At Ir1 the calculation gives a contact hyperfine field of −1.9 T, counted as positive along the crystal's net spin moment.", "At Ir2 the calculation gives a contact hyperfine field of −13.4 T, counted as positive along the crystal's net spin moment.", "By Löwdin's projections in the DFT code, Ir1's d orbitals hold 7.96 electrons, and dxy + dx²−y² − (dxz + dyz)/2 − dz² is −0.08, with z along the axis of Vzz; Ir2's d orbitals hold 7.89 electrons, and dxy + dx²−y² − (dxz + dyz)/2 − dz² is −0.07, with z along the axis of Vzz. These counts move charge from anions to cations, so they compare only between sites with like neighbours, and to about 0.03 electron. A positive imbalance makes Vzz more positive, but uneven p orbitals, which aren't counted, often outweigh it.", "The isomer shift is against Ir metal, from the density at the nucleus by a straight line that is fitted to the measured shifts of 7 sites. So few sites make the known error itself unsure, and five of them are complex ions, which we calculated in salts of our own choice.", "The remaining notes are on the crystal's structure and ground state.", "The magnetic order is undecided, since the lowest states are too close to rank with confidence. DFT often gives a metal weak moments that the real one lacks, so this one's may not be real."]}, "run_times": {"this_property": ["r²SCAN single point with electric field gradients (4 atoms, 19,404 k-points, spin-polarised): 3.0 min on 16 vCPUs (Intel Xeon).", "r²SCAN single point with electric field gradients on a coarser k-mesh as a check (4 atoms, 7,744 k-points, spin-polarised): 3.7 min on 4 vCPUs (Intel Xeon).", "r²SCAN single point (4 atoms, 4,056 k-points, spin-polarised): 3.0 min on 4 vCPUs (Intel Xeon).", "Together these used 76 vCPU-minutes."]}}